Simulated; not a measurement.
{"formula": "LiInTeSe", "space_group": "I2_12_12_1", "property": "spin–orbit splittings at the band edges", "method": {"name": "r²SCAN with spin–orbit coupling", "program": "dft", "known_error": "In our tests on 11 semiconductors with no atom heavier than tellurium, r²SCAN's split-off energies were typically 5% under the measured ones (in Carrier and Wei, arXiv:cond-mat/0403409), while its gaps are usually too narrow, and its spin splittings have had only one test against measurement (Sakano et al., arXiv:1205.3005)."}, "notes": ["The bands, and so the gap, were made self-consistent with spin–orbit coupling, with no atom moved.", "The remaining notes are on the crystal's structure and ground state.", "The gap in r²SCAN+rVV10 is typically 20 to 30% too narrow, by our tests.", "With spin–orbit coupling a gap in r²SCAN+rVV10 is usually too narrow, so it needn't be nearer the real one than the gap without."], "structure": {"cell": {"a": 6.11, "b": 6.318, "c": 12.053}, "sites": [["Li", "4c", 0, 0.25, 0.1033], ["In", "4c", 0, 0.25, 0.622], ["Te", "4a", 0.7751, 0, 0.25], ["Se", "4b", 0.25, 0.9927, 0]], "relaxed_in": "r²SCAN+rVV10", "starting_structure": "a calculated one, made by putting other elements into a structure from the Materials Project or the Crystallography Open Database and relaxing it with the learned potential PET-OMat"}, "values": {"r²SCAN_gap_without_the_coupling_eV": 2.03, "r²SCAN_gap_with_the_coupling_eV": 1.81, "valence_top_at": "Γ", "conduction_bottom_at": "Γ", "valence_split_off_energy_eV": 0.64, "valence_spin_splitting_meV": 0, "valence_spin_splitting_coefficient_α_eV_Å": 0.11, "conduction_spin_splitting_meV": 0, "conduction_spin_splitting_coefficient_α_eV_Å": 0.07}, "ground_state": {"method": "r²SCAN+rVV10", "program": "dft", "energy_above_hull_meV_per_atom": 10, "magnetic_order": "none"}, "notes_on_the_results": {"notes": ["Without the coupling, the valence edge at Γ has three levels within 2.4 meV. With it, the second pair of levels there lies 23 meV lower than the first, and the third 654 meV lower. That fits one threefold level which the crystal field has split, with a split-off energy of 642 meV, though the levels' orbitals weren't examined.", "Without the coupling, the conduction edge isn't a threefold level that lies clear of the other bands, so it gets no split-off energy.", "Spins at the valence edge: the band's two branches lie within 1 meV of each other. Near Γ they part by 2αk, with a linear coefficient α of 0.11 eV Å along [0 1 0] and 0.05 across it. The spins keep mostly to one axis, along [0 0 1]. Their component along it makes up 100% of their squared length, with each direction of k weighted by its splitting squared. But the spin–orbit field that splits the branches keeps less to one axis than the spins do, since they follow it more fully along some axes than along others. The field's share, which is the largest α² over the sum of α² along α's three principal axes, is 70%, and counts as the overall share. Rashba's pattern makes up 0% of the spins' squared length, with the same weights.", "Spins at the conduction edge: the band's two branches lie within 1 meV of each other. Near Γ they part by 2αk, with a linear coefficient α of 0.07 eV Å along [0 1 0], under 0.05 along [1 0 0], and next to nothing at right angles to both. The spins turn the opposite way to k as k goes round the point, in Dresselhaus's pattern. Their component along any one axis makes up at most 87% of their squared length, with each direction of k weighted by its splitting squared. Rashba's pattern makes up 0% of the spins' squared length, with the same weights."]}, "run_times": {"this_property": ["r²SCAN single point, 2 runs (8 atoms): 10 s (48 k-points) and 20 s (180 k-points) on 4 vCPUs (Intel Xeon).", "r²SCAN single point with band energies, 2 runs (8 atoms, 48 k-points): 11 s (bands at 4 k-points) and 27 s (bands at 76 k-points) on 4 vCPUs (Intel Xeon).", "r²SCAN+SOC single point with band energies (8 atoms, 48 k-points, with a search for the band edges over many further k-points): 40 s on 16 vCPUs (Intel Xeon).", "Together these used 15 vCPU-minutes."]}}